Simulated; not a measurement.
{"formula": "K4InNp3Se8", "space_group": "R-3m", "property": "Mössbauer parameters", "of": {"nucleus": "237Np"}, "method": {"name": "r²SCAN+rVV10", "program": "dft", "known_error": "In our tests its isomer shifts missed 6 measured ones by 6 mm/s on average, of a range of 92."}, "notes": ["The parameters are for atoms at rest. They are calculated with harder PAW data than usual. Velocities are for the γ ray of 59.54 keV. The coupling is eQVzz, for the ground level's tabulated quadrupole moment Q of +3886 mb (Stone, IAEA, INDC(NDS)-0833, 2021).", "The isomer shift is against NpAl₂, from the density at the nucleus by a straight line that is fitted to the measured shifts of 6 sites. So few sites, of which only one is in a metal, make the known error itself unsure. The one of Np(VI) was missed by 16 mm/s when it was left out of the fit. We haven't compared this nucleus's calculated couplings with measured ones.", "Spin–orbit coupling is left out, which can move the gradients at and beside In and Np. In our tests it moved some heavy elements' by next to nothing, and Bi's in Bi₂Se₃ by over half.", "The gradients are those of the magnetic state, whose order, uneven filling of the orbitals or slight distortion can give a site a gradient or an asymmetry that the structure's symmetry forbids.", "The remaining notes are on the crystal's structure and ground state.", "A partly filled 5f shell has several states in r²SCAN, and a calculation can end in one that is up to 0.1 eV per atom above the lowest, with another gap and another ranking of the magnetic orders.", "The ground state's moments on neptunium are the spins alone, without the orbital moments that spin–orbit coupling brings. The real moments on neptunium, and their order, may be quite different, or they may vanish.", "r²SCAN puts the filled 5f levels of neptunium too high and the empty ones too low, which can close a gap, and then makes its magnetic order unreliable.", "r²SCAN+rVV10 can give a metal moments that are too large, or that the real one lacks, and can choose the wrong order."], "caution": "The crystal's structure or ground state is in some doubt; see the notes after the results.", "structure": {"cell": {"a": 8.525, "c": 22.619}, "sites": [["K", "3a", 0, 0, 0], ["K", "9e", 0.5, 0, 0], ["In", "3b", 0, 0, 0.5], ["Np", "9d", 0.5, 0, 0.5], ["Se", "6c", 0, 0, 0.2379], ["Se", "18h", 0.1719, 0.8281, 0.0974]], "relaxed_in": "r²SCAN+rVV10", "starting_structure": "a calculated one from the Alexandria database"}, "values": {"sites": {"Np": {"isomer_shift_mm_per_s": 22, "quadrupole_coupling_mm_per_s": null}}}, "ground_state": {"method": "r²SCAN+rVV10", "program": "dft", "energy_above_hull_meV_per_atom": 35, "magnetic_order": "ferromagnetic", "kind_of_order_is_decided_in_this_method": false}, "notes_on_the_results": {"notes": ["At Np the calculation gives a quadrupole coupling eQVzz of +24.11 mm/s, from Vzz = +12.3 at 75° to its shortest bond (to Se) and η = 0.48, with Vzz in 10²¹ V/m².", "No quadrupole coupling is given as a value, since the f shell may be partly filled, and this calculation can't be relied on for which of its orbitals are filled.", "No hyperfine field is given, since at Np it usually comes mostly from the 5f electrons' orbital moment, which needs spin–orbit coupling.", "The remaining notes are on the crystal's structure and ground state.", "The magnetic order is undecided, since the lowest states are too close to rank with confidence.", "The ground state's bands, in r²SCAN+rVV10, touch or overlap only slightly, and that functional can close a real gap.", "Spin–orbit coupling takes the ground state's density of states at the Fermi level from 0.11 to 0.24 per eV per atom."]}, "run_times": {"this_property": ["r²SCAN+rVV10 single point with electric field gradients, with its SCF unconverged, 4 runs (16 atoms, spin-polarised, 800 eV cutoff): from 15 min (6×6×6 k-mesh) to 22 min (432 k-points) on 16 vCPUs, summing to 74 min.", "r²SCAN+rVV10 single point with electric field gradients, 2 runs (16 atoms, spin-polarised, 800 eV cutoff): 25 min (6×6×6 k-mesh) and 27 min (432 k-points) on 32 vCPUs (Intel Xeon).", "Together these used 47 vCPU-hours."]}}